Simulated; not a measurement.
{"formula": "Ti13Co2", "space_group": "P-1", "property": "magnetic ground state among collinear orders", "method": {"name": "r²SCAN", "program": "dft", "known_error": "On metals of V to Ni other than oxides and halides in our tests, it told rightly whether a magnet has a net moment or is an antiferromagnet in 82 of 96, made strong magnets' net moments 14% too large on average, and gave moments to 13 of 22 that have no magnetic order. Its competing phases and elements may have used any of our builds. Put on one zero, their energies agreed within 0.13 meV per atom in nine of ten, but about one magnetic run in fifty ended in another state."}, "notes": ["r²SCAN puts the magnetic metals Cr, Fe and Co too low in energy beside many of their compounds, so one that has been made can seem unstable, most of all where that element is among its competing phases."], "values": {"magnetic_order": "none", "kind_of_order_is_decided_in_this_method": true, "net_moment_μB_per_formula_unit": 0.0}, "structure": {"cell": {"a": 5.425, "b": 6.889, "c": 7.509, "alpha": 116.87, "beta": 92.75, "gamma": 100.45}, "sites": [["Ti", "1a", 0, 0, 0], ["Ti", "2i", 0.0343, 0.4429, 0.6691], ["Ti", "2i", 0.2001, 0.0165, 0.6408], ["Ti", "2i", 0.2458, 0.3994, 1.0027], ["Ti", "2i", 0.2573, 0.8554, 0.2204], ["Ti", "2i", 0.4255, 0.7997, 0.8462], ["Ti", "2i", 0.4767, 0.6537, 0.4239], ["Co", "2i", 0.1843, 0.2551, 0.3357]], "relaxed_in": "r²SCAN", "starting_structure": "a calculated one from the Alexandria database"}, "ground_state": {"method": "r²SCAN", "program": "dft", "energy_above_hull_meV_per_atom": 97}, "notes_on_the_results": {"notes": ["No lower state came from starting with parallel or opposed spins. The first, coarse run had moments, which died in the relaxation."]}}